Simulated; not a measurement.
{"formula": "Sr2CoO4", "space_group": "P2_1/c", "property": "orbital make-up of the electronic states", "method": {"name": "r²SCAN+U (U = 2.3 eV on Co), with Löwdin's projections of the states", "program": "our DFT code", "known_error": "In our tests on eleven compounds of Cr to Ni, VASP's U, which acts on other orbitals than our DFT code's, gave the d states 1 to 9 points more of the valence edge, in one made the lowest empty state another band's, and moved the d states' centre up by up to 0.4 eV and the anion's p down by up to 0.6 in the five where those were compared, while another choice of orbitals often changes a share by 10 to 60% of itself."}, "notes": ["Our DFT code projects the states on free atoms' orbitals, made orthogonal by Löwdin's method, and our own script averages over energy, so counts and shares are approximate.", "A shell's centre is the mean energy of the middle 80% of its filled states, over all its element's atoms, and its marks are the means around their 10% and 90% points. Its count includes its share of the bonds, so a formally empty shell has one too.", "What a shell has below the lowest energy that is counted, as in the 2s bands of N, O and F, is left out, so its count can be short.", "Energies are from the valence-band top, and states are counted down to −12 eV. A shell may have gaps between its marks, so its centre is a mean and needn't be a level. Weight in a distant band can pull a mark far out, and the centre too.", "The U lowers the filled states of the shell that it acts on and raises the empty ones, so these figures depend on its size.", "The shares of the highest filled and the lowest empty state are means over any states that are degenerate with them. Those within 0.3 eV can differ, since a flatter band nearby can outweigh that state.", "The rest of the states lies in shells that aren't named, such as most elements' outer s, or in no orbital, as between the atoms. Most metals' empty p shells aren't projected on, so their neighbours' counts and shares take in part of that weight.", "The empty d shell of Sr is projected on for the shares, and not for the counts.", "The d shell of Sr is wide enough to take in part of the neighbours' states, so its weight in the filled states can be too high.", "The remaining notes are on the crystal's structure and ground state.", "In our tests on oxides, the gap in r²SCAN with a U missed measured ones by 0.5 eV on average, and was about as often too wide as too narrow.", "r²SCAN+U can choose the wrong magnetic order, or give one to a crystal that really has none."], "structure": {"cell": {"a": 5.854, "b": 7.226, "c": 11.05, "beta": 116.76}, "sites": [["Sr", "4e", 0.0202, 0.0016, 0.3041], ["Sr", "4e", 0.3008, 0.648, 0.5716], ["Co", "4e", 0.3475, 0.2187, 0.5828], ["O", "4e", 0.1378, 0.1635, 0.1371], ["O", "4e", 0.2667, 0.171, 0.9216], ["O", "4e", 0.271, 0.5185, 0.0626], ["O", "4e", 0.321, 0.7469, 0.305]], "relaxed_in": "r²SCAN+U (U = 2.3 eV on Co)", "starting_structure": "a guess, made by putting other elements into another crystal's structure, and relaxing or resizing it with learned potentials"}, "values": {"filled_shells": {"Co 3d": {"electrons_per_atom": 6.7, "centre_eV": -4.96, "lower_mark_eV": -6.4, "upper_mark_eV": -1.2}, "O 2p": {"electrons_per_atom": 5.1, "centre_eV": -1.87, "lower_mark_eV": -3.7, "upper_mark_eV": -0.3}}, "shares_within_0.3_eV_of_the_valence_band_top_percent": {"O 2p": 81, "Co 3d": 14, "Sr 4d": 2, "the rest": 3}, "shares_within_0.3_eV_of_the_conduction_band_bottom_percent": {"Co 3d": 67, "O 2p": 28, "Sr 4d": 3, "the rest": 2}, "shares_of_the_highest_filled_state_percent": {"O 2p": 81, "Co 3d": 15, "Sr 4d": 2, "the rest": 2}, "shares_of_the_lowest_empty_state_percent": {"Co 3d": 69, "O 2p": 25, "Sr 4d": 4, "the rest": 2}}, "ground_state": {"method": "r²SCAN+U", "program": "our DFT code", "energy_above_hull_meV_per_atom": 0, "magnetic_order": "antiferromagnetic"}, "run_times": {"this_property": ["Our DFT code, r²SCAN+U single point with density of states, 2 runs (56 atoms, 3×3×3 k-mesh, 6×6×6 k-mesh for the density of states, spin-polarised): 5.2 to 11 min each on 16 vCPUs.", "Of these, the runs added for the analysis of the shells (methods run: r²SCAN+U) used 3.0 vCPU-hours.", "Of these, the runs added for the analysis of the band edges (methods run: r²SCAN+U) used 83 vCPU-minutes.", "A calculation may also rest on runs that weren't added for it."]}}